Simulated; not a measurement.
{"formula": "Ni3RhZn4", "space_group": "Pmmm", "property": "Bader charges", "method": {"name": "r²SCAN, with Bader's analysis of the density", "program": "our DFT code", "known_error": "In our tests on over 100 crystals, our DFT code's and VASP's mean charges of an element differed by 0.01 e in the median, and by about 0.3 e at most, in perchlorates, where our DFT code's match a calculation with all the electrons."}, "notes": ["Sites are numbered by element in the order of the structure's list, and are given only where an element's atoms differ by 0.05 e or more.", "A Bader charge is not an oxidation state: in a salt it's usually smaller, and in an alloy it also counts how the atoms share the space.", "Our own script averages the atoms' charges, and gives any maximum of the density on a bond between two like atoms of a non-metal or metalloid to those atoms.", "Electrons between the atoms, as in an electride, count as an atom's unless the density has a maximum there."], "values": {"mean_charges_e": {"Ni": -0.2, "Rh": -0.6, "Zn": 0.3}, "charges_of_unlike_sites_e": {"Zn1": 0.24, "Zn2": 0.36, "Zn3": 0.3}, "mean_basin_volumes_Å3": {"Ni": 12.2, "Rh": 16.0, "Zn": 11.0}}, "structure": {"cell": {"a": 3.014, "b": 4.005, "c": 7.983}, "sites": [["Ni", "1a", 0, 0, 0], ["Ni", "2r", 0, 0.5, 0.2441], ["Rh", "1c", 0, 0, 0.5], ["Zn", "1f", 0.5, 0.5, 0], ["Zn", "1h", 0.5, 0.5, 0.5], ["Zn", "2s", 0.5, 0, 0.242]], "relaxed_in": "r²SCAN", "starting_structure": "a calculated one from the Alexandria database"}, "ground_state": {"method": "r²SCAN", "program": "our DFT code", "energy_above_hull_meV_per_atom": 3, "magnetic_order": "none"}, "run_times": {"this_property": ["Our DFT code, r²SCAN single point with Bader charges (8 atoms, 864 k-points): 39 s on 4 vCPUs (AMD EPYC)."]}}